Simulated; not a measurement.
{"formula": "Cs2SrPu2O7", "space_group": "I4/mmm", "property": "refractive index and optical absorption", "method": {"name": "r²SCAN by independent particles, moved to HSE06's gap, without excitons, local fields, phonons or spin–orbit coupling", "program": "dft", "known_error": "We have no test on magnets, and in our tests on 54 other crystals with direct gaps over 1.2 eV, it missed the refractive index measured below the gap by 3% on average."}, "notes": ["Spin–orbit coupling, which is left out, splits a partly filled f shell, and may change the gap and this spectrum markedly.", "The onsets share the error of HSE06's gap. We have no test on such magnets, and in our tests on four magnetic dioxides of actinides HSE06 missed the measured gap by 0.3 eV on average.", "Coordinates of k are in the reciprocal axes of the conventional cell.", "The remaining notes are on the crystal's structure and ground state.", "A partly filled 5f shell has several states in r²SCAN, and a calculation can end in one that is up to 0.1 eV per atom above the lowest, with another gap and another ranking of the magnetic orders.", "r²SCAN puts the filled 5f levels of plutonium too high and the empty ones too low, so the real gap may be much wider than r²SCAN's, as it was by 1.5 to 2 eV in our tests of three dioxides.", "r²SCAN can choose the wrong magnetic order, or give one to a crystal that really has none."], "caution": "Some of these results are doubtful; see the notes after them.", "structure": {"cell": {"a": 4.343, "c": 23.429}, "sites": [["Cs", "4e", 0, 0, 0.1914], ["Sr", "2a", 0, 0, 0], ["Pu", "4e", 0, 0, 0.4103], ["O", "2b", 0, 0, 0.5], ["O", "4e", 0, 0, 0.326], ["O", "8g", 0, 0.5, 0.0791]], "relaxed_in": "r²SCAN", "starting_structure": "a calculated one from the Alexandria database"}, "values": {"refractive_index_at_long_wavelengths": 2.04, "electronic_permittivity": 4.16, "refractive_index_at_589_nm": 2.12, "refractive_index_at_589_nm_by_polarisation": {"across c": 2.11, "along c": 2.14}, "birefringence_at_long_wavelengths": 0.071, "birefringence_at_589_nm": 0.055, "abbe_number": null, "onset_of_direct_absorption_at_1_per_μm_eV": 2.76, "onset_above_band_gap_eV": 0.33, "onset_of_direct_absorption_at_10_per_μm_eV": 3.57, "direct_absorption_at_589_nm_per_μm": 0, "efficiency_of_an_ideal_solar_cell_0.5_μm_thick_by_direct_absorption_percent": 5.9}, "ground_state": {"method": "r²SCAN", "program": "dft", "energy_above_hull_meV_per_atom": 24, "magnetic_order": "antiferromagnetic"}, "notes_on_the_results": {"notes": ["Every transition is moved up by 1.72 eV, which makes the least direct gap 2.74 eV, as in HSE06. The band gap in HSE06 is 2.43 eV, and without phonons nothing is absorbed between the two.", "The transition across r²SCAN's least direct gap, at the zone-boundary point k = (0.5, 0, 0.5), is forbidden or nearly so: its Kane energy 2|p|²/m is under 0.01 eV. No transition at that point up to 3.0 eV higher has a mean Kane energy of 1 eV.", "Some polarisation reaches 1 per μm at 2.74 eV, and at 3.66 eV all of them do, a spread of 0.91 eV. By axis, it is first reached at 2.75 eV across c and 3.65 eV along c. In between, the strongest absorption falls back to 1.5 per μm, at 2.88 eV.", "Up to 10 eV, the mean ε₂, smoothed by 0.1 eV, has 5 peaks, of which the lowest in energy and the most prominent are 2.1 at 4.4 eV, 3.1 at 5.5 eV, 3.7 at 7.0 eV and 4.4 at 8.3 eV.", "The mean index rises by 0.0832 from 656 to 486 nm, for an Abbe number of 13.5, which doesn't count, since the crystal absorbs at or near those wavelengths.", "Sunlight (AM1.5G) offers 7.1 mA/cm² above the band gap of 2.43 eV, of which a film 500 nm thick on a mirror, with no reflection at its front, absorbs 3.0 by direct transitions. With only the radiative loss of a perfect absorber with that gap, a film's efficiency would be 5.9%. With so indirect a gap a real film also absorbs with a phonon's help, as silicon does, and could be far more efficient. That is as uncertain as the absorption near the edge.", "The shift exceeds the gap that it corrects, so the strength of the absorption near the edge is uncertain. Where that absorption is strong, the index is uncertain too, even at long wavelengths. In a magnet one shift for all transitions is crude, and those within an ion's own shell, which colour many such crystals, are missing. Its magnetic order, with its orbitals, has less symmetry than the given structure, and so adds to any difference between polarisations. Domains, or warmth, would average that part out. With Pu, spin–orbit coupling could lower the edge by anything from almost nothing to about 1.2 eV, and no value from this spectrum is corrected for that. If p, d or f levels of Pu form a band edge, spin–orbit coupling mixes them, which can brighten a weak or forbidden transition, though not one that parity forbids, and can shrink the spread between polarisations. r²SCAN misplaces the f levels of Pu, so the transitions from or to them are unreliable.", "The order of its spins splits polarisations that the given structure makes alike, so the spread of the onsets is unsure, and the birefringence may owe something to that order.", "The remaining notes are on the crystal's structure and ground state.", "The ground state's moments on plutonium are the spins alone, without the orbital moments that spin–orbit coupling brings. The real moments on plutonium, and their order, may be quite different, or they may vanish.", "A distortion to a lower symmetry strains the crystal by up to 0.2% and shifts atoms by up to 0.03 Å, which is averaged out in the structure that is given."]}, "run_times": {"this_property": ["HSE06 single point with band energies, 2 runs (12 atoms, 35 k-points, bands at 5 k-points, spin-polarised): 13 to 36 min each on 16 vCPUs (Intel Xeon).", "PBEsol+U single point, 2 runs (12 atoms, 20 k-points, spin-polarised): 23 to 59 s each on 4 vCPUs (Intel Xeon).", "PBEsol+U search for the lowest filling of the orbitals (12 atoms, 20 k-points, spin-polarised, light settings): 3.1 min on 4 vCPUs (Intel Xeon).", "r²SCAN single point with independent-particle optics, 2 runs (12 atoms, 200 k-points, spin-polarised): 6.6 min (1 k-point for the optics, 46 empty bands) and 19 min (73 empty bands, k·p interpolation between the k-points) on 16 vCPUs (Intel Xeon).", "Together these used 20 vCPU-hours."]}}